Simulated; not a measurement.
{"formula": "CaV5O7", "space_group": "P2_1/m", "property": "relaxed structure and formation energy", "method": {"name": "r²SCAN+U (U = 1 eV on V)", "program": "dft", "known_error": "On oxides and halides with a U in our tests, it missed measured formation enthalpies by 0.03 eV per atom and volumes by 1% on average. Its competing phases and elements may have used one too. Put on one zero, their energies agreed within 0.13 meV per atom in nine of ten, but about one magnetic run in fifty ended in another state."}, "notes": ["A learned potential took the relaxation's first steps, and DFT finished it. No distortion of lower symmetry was looked for, except any that an order of spins or orbitals brings, so the crystal may be unstable against one.", "The hull is built from a list of measured and predicted phases of these elements, in the same method. Most of those were relaxed by a learned potential and then loosely by DFT, which in a few left the potential's cell as it was.", "The energies of the metals with a U, and of O₂, F₂ and Cl₂, each have a shift that is fitted to measured formation enthalpies.", "A label such as V1 counts that element's sites, in the structure's order.", "The formation energy is relative to fcc Ca, V's fitted energy and O₂'s fitted energy.", "Its gap is called direct or indirect in the zone of the magnetic cell, which is twice as large as the crystal's primitive cell and folds its bands.", "In our tests on oxides, the gap in r²SCAN with a U missed measured ones by 0.5 eV on average, and was about as often too wide as too narrow.", "r²SCAN+U can choose the wrong magnetic order, or give one to a crystal that really has none.", "With a U, an order of the d orbitals can distort a crystal far more than it really does."], "caution": "Some of these results are doubtful; see the notes after them.", "structure": {"cell": {"a": 3.032, "b": 17.737, "c": 5.237, "beta": 106.18}, "sites": [["Ca", "2e", 0.1971, 0.25, 0.4231], ["V", "2a", 0, 0, 0], ["V", "4f", 0.2753, 0.574, 0.5434], ["V", "4f", 0.4494, 0.1504, 0.922], ["O", "2e", 0.5359, 0.25, 0.078], ["O", "4f", 0.0897, 0.1095, 0.1769], ["O", "4f", 0.1888, 0.6724, 0.3358], ["O", "4f", 0.3654, 0.0384, 0.7354]], "relaxed_in": "r²SCAN+U (U = 1 eV on V)", "before_relaxation": {"source": "a calculated one from the Materials Project", "space_group": "Cmc2_1", "cell": {"a": 3.114, "b": 10.146, "c": 18.014}, "sites": [["Ca", "4a", 0, 0.21, 0], ["V", "4a", 0, 0.0031, 0.2472], ["V", "4a", 0, 0.2739, 0.6783], ["V", "4a", 0, 0.2751, 0.3237], ["V", "4a", 0, 0.4596, 0.0981], ["V", "4a", 0, 0.4601, 0.899], ["O", "4a", 0, 0.0856, 0.8582], ["O", "4a", 0, 0.0873, 0.1368], ["O", "4a", 0, 0.1665, 0.4222], ["O", "4a", 0, 0.1685, 0.5782], ["O", "4a", 0, 0.3681, 0.7905], ["O", "4a", 0, 0.3696, 0.2097], ["O", "4a", 0, 0.4602, 0.4986]]}}, "values": {"formation_energy_eV_per_atom": -2.476, "energy_above_hull_meV_per_atom": 17, "band_gap_eV": 0.11, "gap_is_direct": true, "least_direct_gap_eV": 0.11, "density_g_per_cm3": 4.99, "volume_Å3_per_atom": 10.4, "magnetic_order": "antiferromagnetic", "kind_of_order_is_decided_in_this_method": true, "net_moment_μB_per_formula_unit": 0.0, "dimensions_of_bonding": 3, "is_polar": false, "nearest_neighbours_Å": {"V–O": 1.93, "Ca–O": 2.29}, "neighbours": {"Ca": "8 O (6 at 2.29 to 2.38 and 2 at 2.78 Å) [1 more O at 3.29 Å]", "V1 and V2": "6 O at 2.03 to 2.21 Å [VO₆ octahedron, angles 84 to 96°]", "V3": "6 O at 1.93 to 2.20 Å [VO₆ octahedron, uneven bonds, angles 84 to 96°]", "O1": "2 V at 1.93 Å (132° apart) and 2 Ca at 2.29 and 2.31 Å", "O2": "5 V at 2.08 to 2.16 Å and 1 Ca at 2.78 Å", "O3": "3 V (1 at 2.00, 1 at 2.03 and 1 at 2.06 Å) and 2 Ca at 2.38 Å", "O4": "6 V at 2.11 to 2.21 Å"}, "shortest_distances_of_other_pairs_Å": {"V–V": 3.01, "Ca–Ca": 3.03, "Ca–V": 3.07}, "lowest_mixture_of_other_formulas": [{"formula": "CaV2O4", "space_group": "P2_1/c", "share_of_atoms": 0.538, "formation_energy_eV_per_atom": -2.81, "structure_is_from": "the Materials Project"}, {"formula": "VO", "space_group": "Pmmn", "share_of_atoms": 0.462, "formation_energy_eV_per_atom": -2.125, "structure_is_from": "the Materials Project"}], "energy_above_that_mixture_meV_per_atom": 17}, "notes_on_the_results": {"notes": ["The crystal's relaxation began in space group Cmc2_1 with 26 atoms in the primitive cell, and didn't keep that symmetry.", "No other structure of this formula was found to lie lower.", "Occupations of the d shells' natural orbitals, out of 1 for each spin, with U = 1 eV on V: V1, majority 0.97 × 2, 0.89, 0.17, 0.16 and minority 0.15, 0.13, 0.07 × 2, 0.06; V2, majority 0.97, 0.96, 0.92, 0.17, 0.15 and minority 0.15, 0.13, 0.07, 0.06, 0.05; V3, majority 0.98 × 2, 0.27, 0.24, 0.21 and minority 0.21, 0.19, 0.11, 0.09, 0.08.", "The electrons with a U may settle in several states, and this is the lowest that a search found in this cell. The orbitals with a U have less symmetry than the starting structure, and the atoms were free to follow."]}, "run_times": {"relaxation_and_ground_state": ["The learned potential PET-OMat, first guess at the structure, which DFT may not use (26 atoms): 11 s on 4 vCPUs (AMD EPYC).", "r²SCAN+U single point, 6 runs: from 40 s (26 atoms, 96 k-points, light settings) to 4.0 min (52 atoms, 48 k-points, spin-polarised, light settings) on 4 vCPUs, summing to 8.6 min.", "r²SCAN+U single point, 66 runs (spin-polarised): from 8 s (52 atoms, 10 k-points, light settings) to 5.3 min (52 atoms, 80 k-points) on 16 vCPUs, summing to 84 min.", "r²SCAN+U single point, 3 runs (52 atoms, 48 k-points, spin-polarised, light settings): 5 to 11 s each on one H100 GPU, summing to 23 s.", "r²SCAN+U search for the lowest filling of the orbitals, 2 runs (26 atoms, 15 k-points, spin-polarised, light settings): 6.9 to 13 min each on 4 vCPUs.", "r²SCAN+U search for the lowest filling of the orbitals (52 atoms, 9 k-points, spin-polarised, light settings): 66 s on 16 vCPUs (AMD EPYC).", "r²SCAN+U relaxation, 3 runs (spin-polarised): from 9 s (26 atoms, 384 k-points, 3 steps) to 17 s (52 atoms, 84 k-points, 12 steps) on one H100 GPU, summing to 42 s.", "r²SCAN+U relaxation, 11 runs (spin-polarised): from 81 s (26 atoms, 168 k-points, 4 steps) to 37 min (52 atoms, 84 k-points, 25 steps) on 16 vCPUs, summing to 67 min.", "r²SCAN+U single point, 3 runs (26 atoms, 96 k-points, spin-polarised, light settings): 69 to 89 s each on 16 vCPUs (AMD EPYC), summing to 3.8 min.", "r²SCAN+U single point with band energies, 2 runs (52 atoms, 80 k-points, spin-polarised): 80 s (bands at 21 k-points) and 2.0 min (bands at 116 k-points) on 16 vCPUs (AMD EPYC).", "Together these used 44 vCPU-hours and 65 s of an H100."]}}